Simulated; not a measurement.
{"fragment": "SiH2I", "formula": "SiH2I", "covered_by": "F*, 8 in the cell, or 5.1 a nm²", "face": "PtSi(011)", "about": "Part of a network of reactions for the thermal atomic layer deposition of PtSi on itself. The slab was cut from the crystal at rev-vdW-DF2's lattice (a = 5.657, b = 3.626, c = 5.967 Å), and is 8.2 Å thick, with its lowest 50% of atoms held and Si outermost. In rev-vdW-DF2 it had the lowest surface energy of 37 endings of 9 low-index faces that aren't polar, each in its smallest cell, at chemical potentials midway between those of the film's equilibria with its two neighbouring solids. In rev-vdW-DF2's tests of this slab with Cl, CO and an adatom, a finer k-mesh than the energies' moved an energy of adsorption by up to 0.02 eV (1.4%), and more held layers by 0.11 eV (9.7%), where the percentages are of those energies' mean size.", "method": "Plane-wave PAW DFT in our DFT code. rev-vdW-DF2 made the structures and vibrations, from starts that learned potentials proposed, and r²SCAN+rVV10, optB88-vdW and RPBE are single points on those structures. optB88-vdW is close kin to rev-vdW-DF2, so their agreement shows little. RPBE has no dispersion, so it binds large fragments too weakly, to the slab and to each other. A star marks what is adsorbed. Energies are electronic, with no zero-point energy unless they say so. PET-MAD ran with D3 dispersion. The slab is Pt48Si48, with its lowest 48 atoms held, in a cell of 1.58 nm² by 25 Å, with a dipole correction. Its k-mesh is 2×2 shifted for structures and 2×2 shifted for energies, which are extrapolated from a Gaussian smearing of 0.2 eV. Each energy had a search for lower electronic states. rev-vdW-DF2's also tested for a magnet, and the other methods have spin only where it found one. In a bond or a structure the slab's atoms are marked (s) and the layer's (l), and z is from the slab's highest atom under the layer alone. Atoms count as bonded within 1.22 times the sum of their covalent radii plus 0.1 Å, and hollows of different stacking aren't told apart. Wavenumbers are with the slab held still, so by the reduced mass the stretch of a bond to one of its atoms is too low, by up to about half where that atom is much the lighter. The layer is held still too, so the stretch of a heavy atom's bond to one of its light atoms can be several times too low. The layer's copies are spectators, and whatever the equation names is added to them. Every structure has that same count, which stay whole on the slab but are arranged anew, and its energy is taken against the layer alone, as its own search arranged it, which needn't be the lowest way. What is added can squeeze the spectators into the rest of a small cell, which can cost more than on a wide face at this coverage. Only a metal atom that is added, bare or in a complex, may bond to spectators, and not if one of its ligands is their like. Any other bond to one counts as another species, and so as another step. Whether such a layer would form, or last at a process's temperature, isn't tested here.", "the_layer_alone_in_rev-vdW-DF2": {"copies_by_their_bonds": {"F to 1 Si": 8}}, "known_errors": ["Against 9 binding energies of H, O and small molecules on Ru, Rh and Ir, derived from measurements, the mean absolute error was 0.33 eV (29% of the mean size) in rev-vdW-DF2, 0.49 (43%) in r²SCAN+rVV10, 0.33 (29%) in optB88-vdW and 0.29 (25%) in RPBE. In rev-vdW-DF2, all of them were too strong. RPBE's error is mostly that of NH₃ and two alkanes, which it binds too weakly or not at all. In rev-vdW-DF2, 7 differences between them of over 0.2 eV (0.61 on average) were 25% off, and 100% had the right sign. So rev-vdW-DF2 missed our pass mark (0.2 eV and 25%, with differences under 50% off and 85% right in sign). Trends between faces are barely tested. No measured case had a halogen, a precursor or a large ligand, or was on Mo or a compound.", "That check is of clean faces. Among spectators only two values were checked, water's binding among O on Ru and CO's barrier to burning among O on Rh (with 0.44 of a layer, against the measured 0.5), and the mean absolute error was 0.18 eV (20% of the mean size) in rev-vdW-DF2, 0.33 (37%) in r²SCAN+rVV10, 0.18 (21%) in optB88-vdW and 0.27 (30%) in RPBE. These are too few for a pass.", "A lower arrangement may exist. A fragment that is no step's reactant has seldom had such a start.", "Of 161 random states and tops on covered faces, a search twice as long from another seed found one lower by over 0.1 eV for 29 (18%), by 1.12 eV at most, and only a higher one for 25. It found one for 1 of the 2 that had none.", "In 14 random cases with no spin in the narrower cells, VASP's r²SCAN+rVV10 gave the saddles' heights over their two ends within 0.008 eV of this program's on average (1.0% of their mean size), and 0.04 eV at worst."], "search": "The learned potential PET-MAD relaxed 64 starts, and then 32 changes to the lowest. Some were set aside, as one of the slab's atoms left its site (21 starts); a spectator rose out of contact with the slab (19 starts); it bonded to a spectator (4 starts); it broke up (2 starts). Another learned potential relaxed the lowest again. DFT relaxed 3 of the proposed structures.", "reaction": "SiH4(g) + HI(g) → SiH2I* + 1.5 H2(g)", "its_energy_eV": {"covered": {"rev-vdW-DF2": -1.18, "r²SCAN+rVV10": -1.27, "optB88-vdW": -1.21, "RPBE": 0.01, "range": "1.28 eV, 140% of their mean size (0.09 eV without RPBE)", "signs": "too near zero to tell"}, "clean": {"rev-vdW-DF2": -1.79, "r²SCAN+rVV10": -1.99, "optB88-vdW": -1.82, "RPBE": -1.23}}, "rise_from_the_clean_face_eV": {"rev-vdW-DF2": 0.61, "r²SCAN+rVV10": 0.72, "optB88-vdW": 0.61, "RPBE": 1.24, "range": "0.63 eV, 79% of their mean size (0.11 eV without RPBE)", "signs": "agree"}, "in_rev-vdW-DF2": {"bonded": "Si to 1 Pt; I to 1 Pt", "bonded_on_the_clean_face": "Si to 1 Si", "bonds_to_the_slab_Å": {"Si1–Pt(s)": [2.41], "I4–Pt(s)": [3.05]}, "own_bonds_Å": {"Si1–H2": 1.49, "Si1–H3": 1.49, "Si1–I4": 2.6}, "bader_charge_e": 0.48, "bader_charges_e": {"Si1": 1.96, "H2": -0.62, "H3": -0.6, "I4": -0.25}, "work_function_eV": {"the_layer_alone": 6.17, "with_it": 5.8}, "wavenumbers_cm-1": "48 69 81 155 253 299 474 606 693 913 2158 2185", "to_the_nearest_spectators_Å": ["I4–F(l) 3.10", "Si1–F(l) 3.13", "Si1–F(l) 3.23"], "structure_Å": "Si1 0.00 0.00 1.65; H2 -0.59 1.28 2.12; H3 0.88 -0.55 2.71; I4 -1.97 -1.67 1.97; Pt(s) 0.85 -0.06 -0.61; Pt(s) -3.33 -1.46 -0.75; F(l) -3.26 1.13 1.61; F(l) 2.81 1.39 1.69; F(l) 1.97 -2.56 1.54"}, "run_times": ["a search for a fragment's layers with the learned potential PET-MAD (120 atoms): 4,439 s on 16 vCPUs (AMD EPYC).", "anneals by molecular dynamics, and relaxations with a learned potential, and not DFT (104 atoms): 102 s on one shared H100.", "relaxations with a learned potential, and not DFT, 2 runs (104 to 108 atoms): 1 s each on one shared H100.", "rev-vdW-DF2 relaxation of a slab in our DFT code, 6 runs (104 to 108 atoms): 69 to 173 s each on 16 vCPUs (AMD EPYC, Intel Xeon).", "rev-vdW-DF2 single point on a slab in our DFT code, with a search for lower electronic states, 3 runs (104 to 108 atoms): 52 to 601 s each on 16 vCPUs (AMD EPYC, Intel Xeon).", "a search for a fragment's poses with the learned potential PET-MAD (100 atoms): 241 s on 16 vCPUs (AMD EPYC).", "a search for a fragment's poses among spectators with the learned potential PET-MAD (108 atoms): 473 s on 16 vCPUs (Intel Xeon).", "r²SCAN+rVV10 single point on a slab in our DFT code, with a search for lower electronic states, 2 runs (104 to 108 atoms): 228 to 309 s each on 16 vCPUs (AMD EPYC, Intel Xeon).", "optB88-vdW single point on a slab in our DFT code, with a search for lower electronic states, 2 runs (104 to 108 atoms): 44 to 65 s each on 16 vCPUs (AMD EPYC).", "RPBE single point on a slab in our DFT code, with a search for lower electronic states, 2 runs (104 to 108 atoms): 36 to 57 s each on 16 vCPUs (AMD EPYC).", "rev-vdW-DF2 force constants of an adsorbate by finite differences in our DFT code (108 atoms): 665 s on 16 vCPUs (Intel Xeon)."]}